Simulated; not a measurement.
{"formula": "Ca2Ag6In", "space_group": "P-3m1", "property": "electric field gradients and quadrupole couplings", "method": {"name": "r²SCAN", "program": "dft", "known_error": "In our tests on 74 crystals, 83 quadrupole couplings of various elements lay typically 10% from the measured ones, and within 25% four times in five, though small ones can be far off."}, "notes": ["The gradients are for atoms at rest. Vzz is the tensor's principal value of largest size. A coupling is the size of eQVzz/h, for the isotope's tabulated quadrupole moment Q (Stone, IAEA, INDC(NDS)-0833, 2021).", "Spin–orbit coupling is left out, which can move the gradients at and beside In. In our tests it moved some heavy elements' by next to nothing, and Bi's in Bi₂Se₃ by over half."], "caution": "Some of these results are doubtful; see the notes after them.", "structure": {"cell": {"a": 5.939, "c": 6.388}, "sites": [["Ca", "2d", "1/3", "2/3", 0.1453], ["Ag", "6i", 0.1769, 0.8231, 0.6668], ["In", "1a", 0, 0, 0]], "relaxed_in": "r²SCAN", "starting_structure": "a calculated one from the Alexandria database"}, "values": {"sites": {"Ca": {"Vzz_1e21_V_per_m2": 0.3, "asymmetry": 0.0, "isotope": "43Ca", "quadrupole_coupling_size_MHz": 0.293, "highest_NQR_line_MHz": 0.063}, "Ag": {"Vzz_1e21_V_per_m2": 4.77, "asymmetry": 0.83}, "In": {"Vzz_1e21_V_per_m2": 0.4, "asymmetry": 0.0, "Vzz_axis": "along c", "isotope": "115In", "quadrupole_coupling_size_MHz": 7.38, "highest_NQR_line_MHz": 1.23}}}, "ground_state": {"method": "r²SCAN", "program": "dft", "energy_above_hull_meV_per_atom": 30, "magnetic_order": "none"}, "notes_on_the_results": {"notes": ["By Löwdin's projections, In's p orbital along the axis of Vzz holds 0.95 electrons, and the two across it 1.04 each on average. These counts move charge from anions to cations, so they compare only between sites with like neighbours, and to about 0.03 electron. In our tests an imbalance of under 0.2 electron followed the gradient poorly.", "At Ca and Ag, a coarser mesh of k-points may change the gradient by up to a quarter, or by 0.04 × 10²¹ V/m² where it is small.", "Where the asymmetry is near 1, Vzz's sign and axis say little."]}, "run_times": {"this_property": ["r²SCAN single point with electric field gradients, 2 runs (9 atoms): 16 s (2,250 k-points) and 17 s (1,152 k-points) on 16 vCPUs.", "r²SCAN single point (9 atoms, 486 k-points): 38 s on 4 vCPUs (Intel Xeon).", "Together these used 11 vCPU-minutes."]}}